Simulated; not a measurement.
{"formula": "LaAg2F6", "space_group": "C2/m", "property": "band gap", "method": {"name": "HSE06, without phonons or spin–orbit coupling", "program": "dft", "known_error": "In our tests HSE06 and r²SCAN disagreed on which magnets are half-metals, as on Co₂MnSi and Co₂FeSi, and we have no test of one spin's gap against measurement."}, "notes": ["HSE06 exaggerates a metal's splitting of the spins, and can make a half-metal of one that really has no such gap, or no moments.", "The calculation keeps the crystal's symmetry, so it could miss a gap that needs orbitals or charges to order, or atoms to pair.", "The remaining notes are on the crystal's structure and ground state.", "Without a U, r²SCAN can turn an insulating oxide or halide with moments into a metal.", "r²SCAN can give a metal moments that are too large, or that the real one lacks, and can choose the wrong order."], "structure": {"cell": {"a": 13.498, "b": 4.463, "c": 4.557, "beta": 103.37}, "sites": [["Ag", "4i", 0.2531, 0, 0.6944], ["La", "2a", 0, 0, 0], ["F", "4i", 0.0908, 0, 0.5759], ["F", "4i", 0.1939, 0, 0.1395], ["F", "4i", 0.4155, 0, 0.8415]], "relaxed_in": "r²SCAN", "starting_structure": "a calculated one from the Alexandria database"}, "values": {"band_gap_eV": 0.0, "gap_of_one_spin_eV": 4.77, "sizes_of_the_largest_moments_within_atomic_spheres_μB": {"Ag": 0.34}}, "ground_state": {"method": "r²SCAN", "program": "dft", "energy_above_hull_meV_per_atom": 88, "band_gap_eV": 0.0, "magnetic_order": "ferromagnetic"}, "notes_on_the_results": {"notes": ["The valence and conduction bands overlap, by at least 0.10 eV.", "It is a half-metal in HSE06: the majority spin has a gap of 4.77 eV, with the Fermi level about 1.3 eV above the gap's lower edge.", "In r²SCAN it is a half-metal too."]}, "run_times": {"this_property": ["HSE06 single point with band energies, 2 runs (9 atoms, 120 k-points, bands at 8 k-points, spin-polarised): 38 to 43 s each on 16 vCPUs.", "PBEsol+U single point, 2 runs (9 atoms, 20 k-points, spin-polarised): 5 s each on 4 vCPUs (AMD EPYC).", "PBEsol+U search for the lowest filling of the orbitals (9 atoms, 20 k-points, spin-polarised, light settings): 38 s on 4 vCPUs (AMD EPYC).", "Together these used 25 vCPU-minutes."]}}